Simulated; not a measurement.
{"formula": "V2WRu5", "space_group": "Pbam", "property": "Bader charges", "method": {"name": "r²SCAN, with Bader's analysis of the density", "program": "our DFT code", "known_error": "In our tests on over 100 crystals, our DFT code's and VASP's mean charges of an element differed by 0.01 e in the median, and by about 0.3 e at most, in perchlorates, where our DFT code's match a calculation with all the electrons."}, "notes": ["Sites are numbered by element in the order of the structure's list, and are given only where an element's atoms differ by 0.05 e or more.", "A Bader charge is not an oxidation state: in a salt it's usually smaller, and in an alloy it also counts how the atoms share the space.", "Our own script averages the atoms' charges, and gives any maximum of the density on a bond between two like atoms of a non-metal or metalloid to those atoms.", "Electrons between the atoms, as in an electride, count as an atom's unless the density has a maximum there.", "The values leave out spin–orbit coupling."], "values": {"mean_charges_e": {"V": 1.2, "W": 0.83, "Ru": -0.65}, "charges_of_unlike_sites_e": {"Ru1": -0.64, "Ru2": -0.73, "Ru3": -0.57}, "mean_basin_volumes_Å3": {"V": 9.2, "W": 13.2, "Ru": 16.1}}, "structure": {"cell": {"a": 5.262, "b": 10.244, "c": 4.158}, "sites": [["V", "4g", 0.1538, 0.3553, 0], ["W", "2b", 0, 0, 0.5], ["Ru", "2d", 0, 0.5, 0.5], ["Ru", "4g", 0.1852, 0.1094, 0], ["Ru", "4h", 0.1343, 0.7687, 0.5]], "relaxed_in": "r²SCAN", "starting_structure": "a calculated one from the Alexandria database"}, "ground_state": {"method": "r²SCAN", "program": "our DFT code", "energy_above_hull_meV_per_atom": 60, "magnetic_order": "none"}, "run_times": {"this_property": ["Our DFT code, r²SCAN single point with Bader charges (16 atoms, 400 k-points): 31 s on 16 vCPUs (Intel Xeon)."]}}